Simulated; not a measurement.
{"formula": "La3ZrPd12", "space_group": "P4/mmm", "property": "plasma frequency and Fermi velocity", "method": {"name": "r²SCAN", "program": "The DFT code and BoltzTraP2 26.3.1", "known_error": "In our tests on 28 metals, its plasma frequencies missed the measured ones by 13% in the median and were mostly too high, most of all in the magnets Fe and FeSn, at 1.7 and 2.6 times the measured."}, "notes": ["BoltzTraP2 interpolated the bands from 198 irreducible k-points. The sums over the Fermi surface are at 300 K, without spin–orbit coupling. The plasma frequency is Drude's, unscreened. All electrons are taken to have one mean free path λ, which isn't calculated. Correlations that make electrons heavier are left out."], "values": {"plasma_frequency_eV": 3.81, "rms_fermi_velocity_1e5_m_per_s": 6.71, "resistivity_times_mean_free_path_1e-16_ohm_m2": 24.5, "lowest_plasma_frequency_eV": 3.79, "highest_plasma_frequency_eV": 3.84, "resistivity_times_mean_free_path_along_best_axis_1e-16_ohm_m2": 23.3, "resistivity_times_mean_free_path_along_worst_axis_1e-16_ohm_m2": 27.6}, "structure": {"cell": {"a": 4.148, "c": 16.617}, "sites": [["La", "1a", 0, 0, 0], ["La", "2g", 0, 0, 0.2544], ["Zr", "1b", 0, 0, 0.5], ["Pd", "1c", 0.5, 0.5, 0], ["Pd", "1d", 0.5, 0.5, 0.5], ["Pd", "2h", 0.5, 0.5, 0.2577], ["Pd", "4i", 0, 0.5, 0.1284], ["Pd", "4i", 0, 0.5, 0.3866]], "relaxed_in": "r²SCAN", "starting_structure": "a calculated one from the Alexandria database"}, "ground_state": {"method": "r²SCAN", "program": "dft", "energy_above_hull_meV_per_atom": 5, "magnetic_order": "none"}, "notes_on_the_results": {"notes": ["The plasma frequency is 3.79 eV in the ab plane and 3.84 along c, with a root mean square of 3.81. On their own k-mesh, these sums have 0.22 states per eV and atom at the Fermi level.", "The resistivity times λ is 23.3 × 10⁻¹⁶ Ω m² in the ab plane and 27.6 along c, with a harmonic mean of 24.5."]}, "run_times": {"this_property": ["r²SCAN single point with band energies, 5 runs (16 atoms, 196 k-points): from 12 s (bands at 40 k-points) to 74 s (bands at 320 k-points) on 16 vCPUs (AMD EPYC), summing to 2.8 min.", "BoltzTraP2, band interpolation and Boltzmann transport, 3 runs (16 atoms, 5 bands): from 8 s (198 irreducible k-points) to 10 s (84 irreducible k-points) on 4 vCPUs (AMD EPYC), summing to 28 s.", "Together these used 46 vCPU-minutes."]}}